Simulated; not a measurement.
{"formula": "CuFeO2", "space_group": "R-3m", "property": "dielectric response", "method": {"name": "r²SCAN+U (U = 2.5 eV on Fe) finite displacements for the vibrations and the Born charges, by forces and Berry phases, and PBEsol+U (U = 3.5 eV on Fe) perturbation theory for the electronic permittivity, at 0 K, in its magnetic order and averaged over that order's domains", "program": "dft", "known_error": "In our tests on magnetic insulators, nearly all with a U, PBEsol's electronic permittivity on its own structures was typically 17% above the measured one (17 crystals, whose mean errors ran from 5 to 40%), and in CrN, where it stood in as it does here, both permittivities were about 35% above those of one measured film."}, "notes": ["The indices and the reflectance, at normal incidence, hold well below the gap and above the vibrations, and the polarisability is by Clausius and Mossotti's relation. A single permittivity is a mean over directions, and the single index and the reflectance follow from the mean electronic permittivity. The principal indices are listed lowest first, and the birefringence is their spread.", "Tensors have x along a and y in the plane of a and b, and a Born tensor is that of the atom at its site's listed position, with a row for each direction of the field.", "The listed frequencies are harmonic, at Γ and transverse, with each degenerate set given once. Stability away from Γ wasn't calculated.", "The remaining notes are on the crystal's structure and ground state.", "r²SCAN binds monovalent Cu in oxides too weakly against divalent Cu and the metal, by about 0.1 eV for each Cu atom in our test against measurement. So it makes Cu₂O unstable against CuO and Cu, though the real one is stable.", "In our tests on oxides, the gap in r²SCAN with a U missed measured ones by 0.5 eV on average, and was about as often too wide as too narrow.", "r²SCAN+U can choose the wrong magnetic order, or give one to a crystal that really has none."], "caution": "Some of these results are doubtful; see the notes after them.", "structure": {"cell": {"a": 3.04, "c": 17.134}, "sites": [["Cu", "3a", 0, 0, 0], ["Fe", "3b", 0, 0, 0.5], ["O", "6c", 0, 0, 0.1066]], "relaxed_in": "r²SCAN+U (U = 2.5 eV on Fe)", "starting_structure": "a measured one from the Crystallography Open Database"}, "values": {"static_permittivity": 17.6, "electronic_permittivity": 10.2, "ionic_permittivity": 7.43, "refractive_index": 3.19, "principal_refractive_indices": [3.116, 3.228, 3.228], "birefringence": 0.112, "reflectance_below_the_gap": 0.273, "electronic_polarisability_Å3_per_formula_unit": 8.22, "static_permittivity_tensor": [[20.4, 0, 0], [0, 20.4, 0], [0, 0, 12.0]], "electronic_permittivity_tensor": [[10.4, 0, 0], [0, 10.4, 0], [0, 0, 9.71]], "born_charges_e": [{"site": "Cu", "mean": 0.72, "tensor": [[0.52, 0, 0], [0, 0.52, 0], [0, 0, 1.11]]}, {"site": "Fe", "mean": 3.77, "tensor": [[4.27, 0, 0], [0, 4.27, 0], [0, 0, 2.75]]}, {"site": "O", "mean": -2.24, "tensor": [[-2.4, 0, 0], [0, -2.4, 0], [0, 0, -1.93]]}], "infrared_active_frequencies_cm-1": [131, 335, 346, 624], "permittivity_that_each_adds": [0.45, 0.28, 6.22, 0.49], "other_optical_frequencies_cm-1": [353, 687], "highest_polar_longitudinal_frequency_cm-1": 672}, "measured": ["The measured highest Raman-active phonon that isn't an LO mode is 692 cm⁻¹, by Raman scattering, on a single crystal (Salke et al., Vibrational Spectroscopy, 2015).", "A measured frequency includes anharmonicity, which a harmonic one leaves out, and a mode that the measurement doesn't see can lie higher.", "Measured: highest zone-centre phonon 692 cm⁻¹ (delafossite 3R rhombohedral, single crystal, 300 K, polarized micro-Raman).", "Measured: highest zone-centre phonon 692.3 cm⁻¹ (rhombohedral delafossite, single crystal, Raman spectroscopy)."], "ground_state": {"method": "r²SCAN+U", "program": "dft", "energy_above_hull_meV_per_atom": 12, "magnetic_order": "antiferromagnetic"}, "notes_on_the_results": {"notes": ["Perturbation theory here doesn't take r²SCAN with spin, so the electronic permittivity is PBEsol+U's, on the same structure. HSE06 gave no electronic permittivity. The response to a field didn't converge with the k-points of our usual mesh, and no finer one was run. So PBEsol stood in for HSE06, with a U of 3.5 eV on Fe. In our tests PBEsol+U's value was 8 to 34% above HSE06's in seven magnets, and 81% in one with a narrow gap, so it doesn't compare well with another crystal's in HSE06.", "Of the 7.43 that the ions add to the mean permittivity, 6.22 comes from the vibration at 346 cm⁻¹ (kinetic energy 73% O and 25% Fe). The lowest vibration that adds 0.1 or more is at 131 cm⁻¹ (56% Cu and 38% Fe), and adds 0.45. The polar vibrations' mean frequency, weighted by what each adds and taken over inverse squares, is 301 cm⁻¹.", "The lowest optical vibration's kinetic energy is 56% Cu and 38% Fe, and the highest one's 100% O.", "With so narrow a gap the electronic permittivity can be far off.", "The structure's symmetry forbids piezoelectricity.", "For comparison, the crystal was relaxed again and calculated wholly in PBEsol, with a U of 3.5 eV on Fe. Its volume there is 0.7% smaller. That gives a mean electronic permittivity of 10.34 and a static one of 19.0, with the lowest vibration at 127 cm⁻¹. That relaxation, and any run in PBEsol with phonons or Berry phases, count in this record's times, but not in its values.", "The remaining notes are on the crystal's structure and ground state.", "In its magnetic order, a distortion strains the crystal by up to 0.2%, which is averaged out in the structure that is given."]}, "run_times": {"this_property": ["r²SCAN+U finite-difference Γ-point phonons with their ground state (16 atoms, 120 k-points, spin-polarised): 13 min on 16 vCPUs (AMD EPYC).", "r²SCAN+U single point with Berry-phase polarisation, 17 runs (16 atoms, 12×12×12 k-mesh, spin-polarised): 5.3 to 14 min each on 32 vCPUs (AMD EPYC), summing to 2.8 h.", "HSE06 single point (16 atoms, 48 k-points, spin-polarised): 40 s on 16 vCPUs (AMD EPYC).", "HSE06 DFPT permittivity and Born charges with their ground state (16 atoms, 48 k-points, spin-polarised): 59 min on 32 vCPUs (AMD EPYC).", "PBEsol+U single point (16 atoms, 54 k-points, spin-polarised): 32 s on 4 vCPUs (Intel Xeon).", "PBEsol+U single point, 3 runs (16 atoms, spin-polarised): from 17 s (288 k-points) to 35 s (240 k-points) on 16 vCPUs, summing to 77 s.", "PBEsol+U single point with band energies, 4 runs (16 atoms, 240 k-points, spin-polarised): from 17 s to 34 s (both of those: bands at 30 k-points) on 16 vCPUs (Intel Xeon), summing to 1.9 min.", "PBEsol+U DFPT permittivity and Born charges with their ground state (16 atoms, 240 k-points, 504-point k-mesh for the field's response in a reduced basis, spin-polarised): 7.4 min on 32 vCPUs (AMD EPYC).", "PBEsol+U relaxation (16 atoms, 120 k-points, spin-polarised, 6 steps): 22 s on 16 vCPUs (Intel Xeon).", "PBEsol+U DFPT Γ-point phonons, permittivity and Born charges with their ground state (16 atoms, 240 k-points, spin-polarised): 32 min on 32 vCPUs (AMD EPYC).", "Together these used 145 vCPU-hours."]}}